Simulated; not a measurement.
{"title": "InCH₃(g) + H* → InH(CH₃)*, at a surface P atom on H-covered GaP(001)-2×2", "sort": "insertion in a surface bond", "process": "epitaxy on GaP from the vapour, or its doping, pretreatment or contamination", "equation": "InCH₃(g) + H* → InH(CH₃)*", "surface": "H-covered GaP(001)-2×2: rows of P dimers. One atom of each dimer bears H. The site is a surface P atom. In the equation, * marks a group on the surface.", "molecules": ["monomethylindium"], "series": [{"series": "insertion in a surface bond, as the crystal changes (reaction: InCH₃(g) + H* → InH(CH₃)*; face: (001)-2×2; cover of the other sites: H; at a surface P atom)", "what_changes": "the crystal", "here": "GaP"}, {"series": "insertion in a surface bond, as the reaction changes (crystal: GaP; face: (001)-2×2; cover of the other sites: H; at a surface P atom)", "what_changes": "the reaction", "here": "InCH₃(g) + H* → InH(CH₃)*"}], "method": {"slab": "The slab has 7 atomic layers, and was built at the bulk's r²SCAN+rVV10 lattice constants. Its lowest two layers are held, as is the underside's ending of H on three dangling bonds in four. The top's reconstruction and cover were chosen, and weren't tested against others. For this record DFT relaxed all but the 28 held atoms of the slab's 72 (Ga₂₄P₃₂H₁₆), in a periodic cell of 10.87 by 10.87 Å at 90° (1.18 nm²) that is 27.5 Å high.", "dft": "Plane-wave PAW DFT in our DFT code, with a cutoff of 510 eV (around which the plane waves fade out), a 2×2 mesh of k-points shifted from Γ by 0.5 and 0.5 of a step, Gaussian smearing of 0.02 eV and a dipole correction. Each gas is one molecule in a box, at the same cutoff. Structures were converged on r²SCAN+rVV10's own forces, to 0.03 eV/Å unless a doubt says otherwise, by our optimiser, in which a learned potential only chooses the next point. Each energy is then a single point with a search for lower electronic states, magnetic ones included. The values in HSE06-D3(BJ), rev-vdW-DF2, RPBE and ωB97M-V are such single points on r²SCAN+rVV10's structures, and not those methods' own minima or saddles. RPBE has no dispersion term, so can put a state that dispersion binds, as it does a large adsorbed molecule, far too high.", "search": "Paths were searched with the potential PET-MAD (PET-MAD-S 1.6, learned from r²SCAN without spin), with D3(BJ) added. From 1 choice of reacting atoms it relaxed 134 poses with the bonds half made, tried to climb from 17 of them to saddles, and drove the bonds from 10 other starts, and found 12 paths, repeats included. 4 of the lowest paths were then tried in DFT. The record gives one that runs downhill from the gas if there is one, and otherwise the lowest, preferring those without side reactions. Each saddle has a negative curvature in DFT, and was followed down on both sides. A lower path, or another reaction altogether, may exist. Any barrier between the gas and the path's start wasn't searched for in DFT.", "zero_point_terms": "They are harmonic, from the vibrations of 10 atoms at and around the reacting bonds, with all the others held. Each is for r²SCAN+rVV10's own states, and needn't suit a method whose value is between others.", "warnings": "The optimiser's points go through the program's interface for dynamics, which can warn of a trajectory's energy whenever the search jumps to an unrelated structure. A real change of electronic state at a given structure shows against its single point, and is then listed as a doubt."}, "known_errors": ["This sort of step hasn't been checked against measurements. Where 17 of our saddles' energies from the gas were set against experiments, mostly for small molecules on silicon and metals, r²SCAN+rVV10 was off by 0.38 eV on average (70% of their mean size), and too low in 16. On the same structures the error was 0.30 eV (55%) in rev-vdW-DF2, 0.28 eV (51%) in RPBE.", "In 94 random steps of this kind, a second search with two to four times the tries found a path more than 0.1 eV lower, or one with no barrier, in 6, where barriers averaged 1.0 eV. Six slower ones hadn't ended, and neither search can find a mechanism that wasn't among its routes.", "On our structures, mostly of non-metals, VASP's single points repeated 133 of r²SCAN+rVV10's barriers to 0.008 eV on average (1% of their mean size), and 159 reaction energies to 0.012 eV (1%). A finer k-mesh moved such values by under 0.01 eV on average (under 1%), and by 0.17 eV at most.", "Energies are electronic ones, extrapolated to no smearing, with no zero-point, thermal or entropy terms and no spin–orbit coupling. They hold for this slab and coverage, and the slab's size wasn't varied for this case."], "reacting_bonds": {"site_and_mechanism": "the In atom enters the P–H bond", "bonds_to_form": ["In73–P4", "In73–H71"], "bonds_to_break": ["P4–H71"]}, "outcome": "One saddle was found on the path.", "values": [{"quantity": "barrier", "definition": "The energy of the saddle less that of the adsorbed complex. The path itself starts 0.14 eV above the latter, and no barrier between those two was calculated.", "eV": {"r²SCAN+rVV10": 0.53, "HSE06-D3(BJ)": 0.67, "rev-vdW-DF2": 0.54, "RPBE": 0.3, "ωB97M-V": 0.94}, "agreement": "The slab's 4 methods with dispersion span 0.41 eV, or 77% of r²SCAN+rVV10's value.", "zero_point_term_to_add_eV": {"r²SCAN+rVV10": -0.08}}, {"quantity": "saddle's energy from the gas", "definition": "The energy of the saddle less that of the reactants apart. It's negative where the saddle lies below the gas's level.", "eV": {"r²SCAN+rVV10": -0.17, "HSE06-D3(BJ)": -0.15, "rev-vdW-DF2": -0.03, "RPBE": 0.45, "ωB97M-V": 0.31}, "agreement": "The slab's 4 methods with dispersion disagree on the sign, and span 0.48 eV, or 282% of r²SCAN+rVV10's value. RPBE, without dispersion, has the opposite sign to r²SCAN+rVV10.", "zero_point_term_to_add_eV": {"r²SCAN+rVV10": -0.05}}, {"quantity": "reverse barrier", "definition": "The energy of the saddle less that of the path's end.", "eV": {"r²SCAN+rVV10": 1.15, "HSE06-D3(BJ)": 1.22, "rev-vdW-DF2": 0.98, "RPBE": 0.95, "ωB97M-V": 1.47}, "agreement": "The slab's 4 methods with dispersion span 0.49 eV, or 43% of r²SCAN+rVV10's value.", "zero_point_term_to_add_eV": {"r²SCAN+rVV10": -0.06}}, {"quantity": "largest rise", "definition": "Each method's own largest rise from one state to a later one, between the reactants and the products, among the states that it calculated. In r²SCAN+rVV10 it's from the adsorbed complex to the saddle.", "eV": {"r²SCAN+rVV10": 0.53, "HSE06-D3(BJ)": 0.67, "rev-vdW-DF2": 0.54, "RPBE": 0.45, "ωB97M-V": 0.94}, "agreement": "The slab's 4 methods with dispersion span 0.41 eV, or 77% of r²SCAN+rVV10's value.", "zero_point_term_to_add_eV": {"r²SCAN+rVV10": -0.08}}, {"quantity": "adsorption energy", "definition": "The energy of the adsorbed complex less that of the reactants apart. It's negative where the gas binds, before it reacts. Only places near the reacting sites were searched.", "eV": {"r²SCAN+rVV10": -0.7, "HSE06-D3(BJ)": -0.82, "rev-vdW-DF2": -0.56, "RPBE": 0.16, "ωB97M-V": -0.63}, "agreement": "The slab's 4 methods with dispersion agree on the sign, and span 0.26 eV, or 37% of r²SCAN+rVV10's value. RPBE, without dispersion, has the opposite sign to r²SCAN+rVV10.", "zero_point_term_to_add_eV": {"r²SCAN+rVV10": 0.03}}, {"quantity": "reaction energy", "definition": "The energy of the path's end less that of the reactants apart. It's negative where the step releases energy. The product is the minimum in which this path ends, and may not be the lowest.", "eV": {"r²SCAN+rVV10": -1.32, "HSE06-D3(BJ)": -1.36, "rev-vdW-DF2": -1.01, "RPBE": -0.49, "ωB97M-V": -1.16}, "agreement": "The slab's 4 methods with dispersion agree on the sign, and span 0.35 eV, or 27% of r²SCAN+rVV10's value. RPBE, without dispersion, has the same sign as r²SCAN+rVV10.", "zero_point_term_to_add_eV": {"r²SCAN+rVV10": 0.01}}], "rate_constants": {"about": "log₁₀ of rates in s⁻¹ over one saddle at one site, by harmonic transition-state theory. Each takes its method's energies, and r²SCAN+rVV10's quantum vibrations of the atoms that the zero-point terms cover, with those under 50 cm⁻¹ raised to that. The spread is that of the methods with dispersion. It isn't the whole error, since tunnelling, other paths, anharmonic motion and the other atoms' entropy are left out. None is given where a barrier is too low for the theory, or from a molecule that the method binds by under 3kT. They haven't been checked against measurements, and aren't rates of growth or etching.", "tables": [{"of": "From the gas over the saddle. It's for a free site and an ideal gas at 1 Torr, and holds while adsorbed molecules mostly desorb again. None is given where they would mostly fill the site.", "rates": [{"celsius": 400, "log10_per_second": {"r²SCAN+rVV10": 3.6, "HSE06-D3(BJ)": 3.4, "rev-vdW-DF2": 2.5, "RPBE": -1.1, "ωB97M-V": 0.0}, "spread_in_decades": 3.6}, {"celsius": 550, "log10_per_second": {"r²SCAN+rVV10": 3.5, "HSE06-D3(BJ)": 3.3, "rev-vdW-DF2": 2.6, "RPBE": -0.3, "ωB97M-V": 0.5}, "spread_in_decades": 3.0}, {"celsius": 700, "log10_per_second": {"r²SCAN+rVV10": 3.4, "HSE06-D3(BJ)": 3.3, "rev-vdW-DF2": 2.7, "RPBE": 0.2, "ωB97M-V": 0.9}, "spread_in_decades": 2.5}]}, {"of": "From the adsorbed complex over the saddle. The molecule can desorb instead, so this doesn't rank gases by how readily they react.", "rates": [{"celsius": 400, "log10_per_second": {"r²SCAN+rVV10": 9.5, "HSE06-D3(BJ)": 8.5, "rev-vdW-DF2": 9.5, "RPBE": null, "ωB97M-V": 6.5}, "spread_in_decades": 3.0}, {"celsius": 550, "log10_per_second": {"r²SCAN+rVV10": 10.2, "HSE06-D3(BJ)": 9.3, "rev-vdW-DF2": 10.2, "RPBE": null, "ωB97M-V": 7.7}, "spread_in_decades": 2.5}, {"celsius": 700, "log10_per_second": {"r²SCAN+rVV10": 10.7, "HSE06-D3(BJ)": 9.9, "rev-vdW-DF2": 10.6, "RPBE": null, "ωB97M-V": 8.5}, "spread_in_decades": 2.2}]}, {"of": "Backwards from the path's end over the saddle.", "rates": [{"celsius": 400, "log10_per_second": {"r²SCAN+rVV10": 4.5, "HSE06-D3(BJ)": 3.9, "rev-vdW-DF2": 5.7, "RPBE": 5.9, "ωB97M-V": 2.0}, "spread_in_decades": 3.7}, {"celsius": 550, "log10_per_second": {"r²SCAN+rVV10": 6.0, "HSE06-D3(BJ)": 5.5, "rev-vdW-DF2": 7.0, "RPBE": 7.2, "ωB97M-V": 4.0}, "spread_in_decades": 3.0}, {"celsius": 700, "log10_per_second": {"r²SCAN+rVV10": 7.0, "HSE06-D3(BJ)": 6.6, "rev-vdW-DF2": 7.9, "RPBE": 8.0, "ωB97M-V": 5.3}, "spread_in_decades": 2.6}]}]}, "notes": ["Where two minima follow each other on the path, the saddle between them wasn't located. They can differ in conformation or in bonding."], "states": {"about": "All of these are r²SCAN+rVV10's, unless a key names another method. An atom's number is its place in the cell, and a bonded neighbour is any atom within about 1.3 times the sum of the covalent radii, which at a saddle can be a mere contact. Energies count from the surface before the step, with any arriving gas far away. An imaginary wavenumber is from DFT's curvature along a direction that the optimiser's model gave, so its size is a lower limit. Stiff vibrations are the harmonic ones above 1300 cm⁻¹, of the atoms around the reacting bonds alone. Bader's charges are left out where their basins were doubtful, and on a slab with covalent bonds between like atoms, where their signs can mislead. Löwdin's are on another scale, and are too positive by the electrons that their orbitals miss, as their mean shows. A slab's gap and edges are those of the whole thin slab at its k-points, surface states and underside included, so they aren't the material's own. Those points omit Γ, so they can overstate even the slab's gap, and serve only to compare states. Where a molecule has no bound empty level, its LUMO is a state of its box. The dipole is the whole cell's, and is positive where its positive end is on top.", "in_order": [{"state": "the surface before the step", "is": "a minimum", "lengths_Å": {"P4–H71": 1.41}, "stiff_vibrations_per_cm": [2400], "bonded_neighbours_Å": {"P4": "H71 1.41, P5 2.24, Ga14 2.42, Ga12 2.42", "H71": "P4 1.41"}, "loewdin_charges_e": {"P4": 0.18, "H71": 0.06, "mean of all atoms": 0.03}, "gap_eV": {"r²SCAN+rVV10": 1.9, "HSE06-D3(BJ)": 2.47}, "band_edges_from_the_vacuum_eV": {"r²SCAN+rVV10": {"highest_filled": -5.06, "lowest_empty": -3.16}, "HSE06-D3(BJ)": {"highest_filled": -5.36, "lowest_empty": -2.89}}, "dipole_e_Å": -0.25}, {"state": "the arriving gas", "is": "a molecule of InCH₃", "stiff_vibrations_per_cm": [1431, 1431, 2997, 3074, 3075], "bonded_neighbours_Å": {"In73": "C74 2.23"}, "loewdin_charges_e": {"In73": 0.42, "mean of all atoms": 0.03}, "homo_lumo_gap_eV": {"r²SCAN+rVV10": 2.76, "HSE06-D3(BJ)": 3.22}}, {"state": "the adsorbed complex", "is": "a minimum off the path, the lowest that was found with the gas whole, which may lie at another site", "energy_eV": -0.7, "lengths_Å": {"In73–P1": 2.87, "In73–H71": 2.92}, "stiff_vibrations_per_cm": [1418, 1436, 2372, 2978, 3061, 3088], "bonded_neighbours_Å": {"P1": "P3 2.23, Ga12 2.38, Ga9 2.38, In73 2.87", "H71": "P4 1.42", "In73": "C74 2.30, P1 2.87"}, "loewdin_charges_e": {"P1": -0.06, "H71": 0.05, "In73": 0.23, "mean of all atoms": 0.03}, "gap_eV": {"r²SCAN+rVV10": 1.35, "HSE06-D3(BJ)": 1.84}, "dipole_e_Å": -0.39, "other_bonds_since_the_reactants": "P1–In73 formed"}, {"state": "the path's start", "is": "a minimum", "energy_eV": -0.56, "lengths_Å": {"In73–P4": 4.33, "In73–H71": 3.58, "P4–H71": 1.41}, "other_bonds_since_the_reactants": "P6–In73 formed"}, {"state": "the saddle", "is": "a saddle", "energy_eV": -0.17, "lengths_Å": {"In73–P4": 3.58, "In73–H71": 1.89, "P4–H71": 1.85}, "angles_deg": {"H71–P4–In73": 17, "P4–H71–In73": 147}, "imaginary_wavenumber_per_cm": 234, "stiff_vibrations_per_cm": [1441, 1445, 3027, 3118, 3136], "bonded_neighbours_Å": {"P4": "P5 2.26, Ga14 2.37, Ga12 2.41", "H71": "In73 1.89", "In73": "H71 1.89, C74 2.18, P6 2.72"}, "loewdin_charges_e": {"P4": -0.04, "H71": -0.01, "In73": 0.55, "mean of all atoms": 0.03}, "gap_eV": {"r²SCAN+rVV10": 1.72, "HSE06-D3(BJ)": 2.18}, "dipole_e_Å": 0.03, "other_bonds_since_the_reactants": "P6–In73 formed"}, {"state": "intermediate 1", "is": "a minimum", "energy_eV": -0.59, "lengths_Å": {"In73–P4": 4.77, "In73–H71": 1.72, "P4–H71": 5.27}, "other_bonds_since_the_reactants": "P6–In73 formed"}, {"state": "the path's end", "is": "a minimum", "energy_eV": -1.32, "lengths_Å": {"In73–P4": 2.64, "In73–H71": 1.73, "P4–H71": 3.53}, "stiff_vibrations_per_cm": [1445, 1451, 1759, 3042, 3139, 3144], "bonded_neighbours_Å": {"P4": "P5 2.26, Ga14 2.39, Ga12 2.43, In73 2.64", "H71": "In73 1.73", "In73": "H71 1.73, C74 2.15, P4 2.64, P6 2.80"}, "loewdin_charges_e": {"P4": -0.07, "H71": -0.14, "In73": 0.58, "mean of all atoms": 0.03}, "gap_eV": {"r²SCAN+rVV10": 1.87, "HSE06-D3(BJ)": 2.43}, "dipole_e_Å": -0.15, "other_bonds_since_the_reactants": "P6–In73 formed"}]}, "structures": {"about": "Positions in Å of the reacting groups and the atoms that hold them, with the vacuum along +z. The slab is periodic in its plane, so two bonded atoms may be printed a cell apart. The minima and saddles are r²SCAN+rVV10's.", "the path's start": "P4 6.20 4.74 14.87; P5 4.64 6.32 15.18; P6 9.03 7.35 15.08; Ga12 5.27 2.82 13.74; Ga14 8.10 5.66 13.71; H71 6.56 4.44 16.20; In73 8.15 7.20 17.85; C74 9.55 8.92 18.26; H75 10.58 8.53 18.29; H76 9.53 9.72 17.51; H77 9.33 9.37 19.23", "the saddle": "P4 6.27 4.69 15.09; P5 4.69 6.31 15.19; P6 8.99 7.36 14.99; Ga12 5.33 2.89 13.79; Ga14 7.98 5.58 13.71; H71 7.01 5.40 16.62; In73 7.88 6.87 17.42; C74 8.77 8.41 18.68; H75 9.67 8.01 19.14; H76 9.04 9.28 18.07; H77 8.07 8.72 19.46", "the path's end": "P4 6.29 4.75 14.99; P5 4.67 6.32 15.18; P6 8.97 7.31 15.01; Ga12 5.33 2.86 13.80; Ga14 8.00 5.62 13.57; H71 9.33 4.30 16.75; In73 8.02 5.43 16.87; C74 7.09 6.54 18.45; H75 7.61 6.36 19.39; H76 7.12 7.60 18.22; H77 6.05 6.22 18.54"}, "run_times": ["relaxations with the learned potential PET-MAD and D3(BJ) (72 atoms): 20 s on 8 vCPUs (AMD EPYC).", "search for the step's paths with the learned potential PET-MAD and D3(BJ) (77 atoms): 1,272 s on 16 vCPUs (AMD EPYC).", "r²SCAN+rVV10 relaxation in our DFT code, with the learned potential PET-MAD choosing the steps, 4 runs (72 to 77 atoms): 38 to 422 s each on 16 vCPUs (AMD EPYC, Intel Xeon).", "r²SCAN+rVV10 single point in our DFT code, with a search for lower electronic states, 8 runs (72 to 77 atoms): 113 to 349 s each on 16 vCPUs (AMD EPYC, Intel Xeon).", "r²SCAN+rVV10 relaxation of a molecule in our DFT code, with the learned potential PET-MAD choosing the steps (5 atoms): 15 s on 8 vCPUs (AMD EPYC).", "r²SCAN+rVV10 single point of a molecule in our DFT code, with a search for lower electronic states (5 atoms): 22 s on 8 vCPUs (AMD EPYC).", "r²SCAN+rVV10 search for saddles and their ends in our DFT code, with the learned potential PET-MAD choosing the steps (77 atoms): 3,055 s on 16 vCPUs (Intel Xeon).", "rev-vdW-DF2 single point of a molecule in our DFT code, with a search for lower electronic states (5 atoms): 11 s on 8 vCPUs (AMD EPYC).", "RPBE single point of a molecule in our DFT code, with a search for lower electronic states (5 atoms): 6 s on 8 vCPUs (AMD EPYC).", "HSE06-D3(BJ) single point of a molecule in our DFT code, with a search for lower electronic states (5 atoms): 13 s on 8 vCPUs (AMD EPYC).", "ωB97M-V single point of a molecule in our DFT code, with a search for lower electronic states (5 atoms): 35 s on 8 vCPUs (AMD EPYC).", "rev-vdW-DF2 single point in our DFT code, with a search for lower electronic states (72 atoms): 89 s on 16 vCPUs (AMD EPYC).", "RPBE single point in our DFT code, with a search for lower electronic states (72 atoms): 57 s on 16 vCPUs (Intel Xeon).", "HSE06-D3(BJ) single point in our DFT code, with a search for lower electronic states (72 atoms): 16 s on one H200.", "ωB97M-V single point in our DFT code, with a search for lower electronic states (72 atoms): 36 s on one H200.", "rev-vdW-DF2 single points on 3 structures in our DFT code, with a search for lower electronic states (77 atoms): 497 s on 16 vCPUs (Intel Xeon).", "RPBE single points on 3 structures in our DFT code, with a search for lower electronic states (77 atoms): 382 s on 16 vCPUs (Intel Xeon).", "HSE06-D3(BJ) single points on 3 structures in our DFT code, with a search for lower electronic states (77 atoms): 1,896 s on 16 vCPUs (Intel Xeon).", "ωB97M-V single points on 3 structures in our DFT code, with a search for lower electronic states (77 atoms): 5,948 s on 16 vCPUs (Intel Xeon).", "r²SCAN+rVV10 force constants by finite differences in our DFT code, 4 runs (72 to 77 atoms): 282 to 1,326 s each on 16 vCPUs (AMD EPYC, Intel Xeon).", "r²SCAN+rVV10 force constants by finite differences in our DFT code (5 atoms): 117 s on 8 vCPUs (AMD EPYC 9755)."]}